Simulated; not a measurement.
{"formula": "Li4Ni3Sn3Nb2O16", "space_group": "Cm", "property": "altermagnetism and spin splitting", "method": {"name": "r²SCAN+U (U = 2.4 eV on Ni)", "program": "dft", "known_error": "Its classing of a given order agreed with a second analysis for all 137 antiferromagnets in our tests, so it is as sure as the calculated order and structure."}, "notes": ["The values leave out spin–orbit coupling.", "The remaining notes are on the crystal's structure and ground state.", "In our tests on oxides of divalent Mn or Ni, the gap in r²SCAN with a U was mostly too narrow, by up to 1.8 eV.", "r²SCAN+U can choose the wrong magnetic order, or give one to a crystal that really has none."], "structure": {"cell": {"a": 10.472, "b": 6.071, "c": 9.722, "beta": 90.77}, "sites": [["Li", "2a", 0, 0, 0], ["Li", "2a", 0.0093, 0, 0.4863], ["Li", "2a", 0.3183, 0, 0.4027], ["Li", "2a", 0.6631, 0, 0.9095], ["Ni", "2a", 0.1662, 0, 0.7165], ["Ni", "4b", 0.0769, 0.2552, 0.2136], ["Sn", "2a", 0.8226, 0, 0.218], ["Sn", "4b", 0.4106, 0.2475, 0.7163], ["Nb", "2a", 0.3182, 0, 0.0008], ["Nb", "2a", 0.643, 0, 0.48], ["O", "2a", 0.1649, 0, 0.0918], ["O", "2a", 0.3291, 0, 0.6041], ["O", "2a", 0.482, 0, 0.843], ["O", "2a", 0.5069, 0, 0.3548], ["O", "2a", 0.6597, 0, 0.1102], ["O", "2a", 0.8335, 0, 0.5967], ["O", "2a", 0.9947, 0, 0.3039], ["O", "2a", 0.999, 0, 0.815], ["O", "4b", 0.0782, 0.2541, 0.5948], ["O", "4b", 0.2338, 0.2816, 0.3539], ["O", "4b", 0.259, 0.2206, 0.8487], ["O", "4b", 0.4067, 0.247, 0.0906]], "relaxed_in": "r²SCAN+U (U = 2.4 eV on Ni)", "starting_structure": "a calculated one from the Materials Project"}, "values": {"is_altermagnet": false, "largest_spin_moment_within_a_sphere_μB": 1.67}, "ground_state": {"method": "r²SCAN+U", "program": "dft", "energy_above_hull_meV_per_atom": 40, "magnetic_order": "antiferromagnetic"}, "notes_on_the_results": {"notes": ["In the calculated order, spins are parallel out to 5.17 Å, and opposed in all of the Ni1–Ni2 pairs at 5.20 Å and in all of the Ni2–Ni2 pairs at 5.24 Å. An element's sites are numbered as they come in the structure. The real crystal's pattern can be another.", "It isn't an altermagnet, since a translation takes one spin's atoms to the other's, which makes the two spins' bands the same at every k-point. None of the orders that were searched is one."]}}